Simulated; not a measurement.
{"formula": "CrF5", "space_group": "C2/c", "property": "effective masses", "method": {"name": "r²SCAN+U+rVV10 without spin–orbit coupling or phonons, as the bare bands' conductivity masses, averaged over each edge's carriers at 300 K", "program": "The DFT code and BoltzTraP2 26.3.1"}, "notes": ["A carrier's mass is the harmonic mean over directions.", "The distance to the next band is the least at one k-point, among the states within 0.1 eV of the edge.", "A density-of-states mass is that of one band with both spins which would hold as many carriers.", "The moments are held in their order, which a real crystal may have lost at 300 K. Another order, even of nearly the same energy, can halve or double a heavy mass.", "These masses can depend strongly on the U, and with the same U two codes differed by a quarter in one of our tests. Real carriers in such a crystal may hop as small polarons, which are left out.", "Coordinates of k are in the reciprocal axes of the conventional cell.", "The remaining notes are on the crystal's structure and ground state.", "In our tests on five chlorides and bromides, the gap in r²SCAN with a U was up to 1.5 eV too narrow. We have tested no fluoride, whose gap may be several eV too narrow.", "r²SCAN+U+rVV10 can choose the wrong magnetic order, or give one to a crystal that really has none."], "caution": "Some of these results are doubtful; see the notes after them.", "values": {"electron_mass_mₑ": 13, "electron_masses_by_direction_mₑ": {"at 19° from [10−1]": 7.5, "at 2° from [101]": 15, "along b": 33}, "electron_density_of_states_mass_mₑ": 8.3, "effective_density_of_conduction_states_at_300_K_per_cm3": 6e+20, "conduction_bottom_at": "Γ", "distance_to_the_next_conduction_band_of_its_spin_eV": 0.04, "distance_to_the_conduction_bottom_of_the_other_spin_eV": 0.85, "hole_mass_mₑ": 17, "hole_masses_by_direction_mₑ": {"along b": 10, "at 6° from a": 19, "at 6° from the normal to the ab plane": 34}, "hole_density_of_states_mass_mₑ": 14, "effective_density_of_valence_states_at_300_K_per_cm3": 1.3e+21, "valence_top_at": "near k = (0, 0.65, 0)", "distance_to_the_next_valence_band_of_its_spin_eV": 0.0, "distance_to_the_valence_top_of_the_other_spin_eV": 1.15}, "structure": {"cell": {"a": 9.223, "b": 4.767, "c": 6.982, "beta": 112.02}, "sites": [["Cr", "4a", 0, 0, 0], ["F", "4e", 0, 0.1537, 0.25], ["F", "8f", 0.0924, 0.2985, 0.9626], ["F", "8f", 0.181, 0.1454, 0.6306]], "relaxed_in": "r²SCAN+U+rVV10 (U = 1 eV on Cr)", "starting_structure": "a calculated one from the Materials Project"}, "ground_state": {"method": "r²SCAN+U+rVV10", "program": "dft", "energy_above_hull_meV_per_atom": 53, "magnetic_order": "ferromagnetic"}, "notes_on_the_results": {"notes": ["The gap of these bands, 0.71 eV, is well under HSE06's, 2.42, but HSE06 can overstate the gaps of such compounds, so either may be the nearer.", "The remaining notes are on the crystal's structure and ground state.", "The crystal's relaxation moved far from the starting structure.", "The crystal lies 53 meV per atom above another structure of this formula, one from the Materials Project in space group Pbcm."], "on_the_method": {"known_error": "We have no test on magnets or on bands as narrow as its electrons' and holes', whose masses depend strongly on the functional and the U, and whose real carriers often hop as small polarons."}}, "run_times": {"this_property": ["r²SCAN+U+rVV10 single point with band energies, 6 runs (12 atoms, 320 k-points, spin-polarised): from 8 s (bands at 9 k-points) to 56 s (bands at 320 k-points) on 16 vCPUs, summing to 2.8 min.", "BoltzTraP2, band interpolation and Boltzmann transport (12 atoms, 4 bands, 266 irreducible k-points): 7 s on 4 vCPUs (AMD EPYC).", "Together these used 46 vCPU-minutes."]}}